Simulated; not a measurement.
{"formula": "Zn4MnTe5", "space_group": "I-4", "property": "phonon spectrum", "method": {"name": "harmonic phonons by finite displacements in r²SCAN+rVV10", "program": "The DFT code for the forces and phonopy 4.13 for the dynamical matrices, with our own scripts for the force constants, their interpolation and the sums", "known_error": "In our tests of r²SCAN on magnetic insulators, mostly with a U, the highest optical frequency at Γ, without any longitudinal shift, was typically 1% from the measured one and at worst 35% (17 crystals), and the entropy, which lacks the spins' part, up to 22% too low (4). Those tests had phonopy's usual interpolation, and not this one, which hasn't been tested against measurement. It's least sure for the softest sound waves, which it can make too stiff or too soft, and so for the displacements, above all in layers, chains or molecules."}, "notes": ["The force constants are from frozen waves at 4 distinct wavevectors, on a superlattice that is at least 12 Å across.", "The LO–TO splitting is from Born charges and ε∞ found by perturbation theory with PBEsol+U, on the crystal as relaxed in PBEsol+U, with a U of 3.9 eV on Mn, so the longitudinal modes and the highest frequency are less sure than the rest.", "The optical frequencies at Γ are without the shift of the longitudinal modes.", "The sums over the modes are given whether or not the crystal survives to each temperature, and leave out anharmonicity, thermal expansion and the spins' part.", "An instability between the calculated wavevectors could be missed, as could a weak one to a uniform strain.", "The Debye temperature is that of a Debye spectrum with the same mean frequency, and can lie far from the usual one, which rests on the sound waves.", "Wavevectors q are in the reciprocal axes of the conventional cell. After ≡ comes the shortest equivalent one.", "The values leave out spin–orbit coupling.", "The remaining notes are on the crystal's structure and ground state.", "Without a U, the gap in r²SCAN+rVV10 of a compound with moments on an open d shell can be several times too narrow.", "With spin–orbit coupling a gap in r²SCAN+rVV10 is usually too narrow, so it needn't be nearer the real one than the gap without.", "r²SCAN+rVV10 can choose the wrong magnetic order, or give one to a crystal that really has none."], "caution": "The crystal's structure or ground state is in some doubt; see the notes after the results.", "values": {"has_imaginary_modes": false, "highest_frequency_cm-1": 210, "optical_frequencies_at_gamma_cm-1": [59, 62, 63, 63, 71, 71, 72, 72, 120, 126, 126, 126, 167, 170, 170, 171, 176, 176, 176, 176, 181, 181, 181, 182, 197, 197, 199], "highest_longitudinal_frequency_at_gamma_cm-1": 210, "frequencies_at_zone_boundary_cm-1": {"q = (1/2, 1/2, 0)": [37, 41, 44, 51, 53, 54, 59, 59, 76, 76, 80, 83, 126, 131, 141, 166, 167, 175, 175, 175, 175, 176, 178, 180, 181, 184, 192, 198, 202, 206], "q = (1/2, 0, 1/2)": [40, 40, 44, 47, 53, 55, 57, 60, 72, 74, 100, 103, 120, 125, 133, 169, 170, 175, 175, 175, 176, 177, 177, 181, 182, 185, 186, 199, 200, 202], "q = (0, 0, 1) ≡ (1, 0, 0)": [47, 51, 51, 54, 54, 54, 57, 57, 57, 60, 104, 105, 108, 108, 141, 174, 174, 174, 174, 175, 176, 176, 178, 182, 182, 188, 189, 201, 202, 202]}, "dispersion_cm-1": {"(ζ, 0, 0)": {"ζ = 0": [0, 0, 0, 59, 62, 63, 63, 71, 71, 72, 73, 120, 126, 126, 126, 167, 170, 170, 171, 176, 176, 176, 179, 181, 181, 182, 190, 197, 199, 209], "ζ = 1/2*": [32, 35, 49, 54, 55, 59, 59, 62, 66, 69, 70, 111, 118, 130, 134, 170, 171, 174, 175, 176, 176, 177, 179, 180, 182, 184, 188, 199, 200, 206], "ζ = 1": [47, 51, 51, 54, 54, 54, 57, 57, 57, 60, 104, 105, 108, 108, 141, 174, 174, 174, 174, 175, 176, 176, 178, 182, 182, 188, 189, 201, 202, 202]}, "(ζ, ζ, 0)": {"ζ = 0": [0, 0, 0, 59, 62, 63, 63, 71, 71, 72, 73, 120, 126, 126, 126, 167, 170, 170, 171, 176, 176, 176, 179, 181, 181, 182, 190, 197, 199, 209], "ζ = 1/4*": [21, 27, 44, 53, 55, 58, 60, 63, 67, 73, 77, 108, 125, 130, 135, 166, 168, 173, 175, 176, 176, 177, 177, 181, 181, 183, 190, 198, 200, 208], "ζ = 1/2": [37, 41, 44, 51, 53, 54, 59, 59, 76, 76, 80, 83, 126, 131, 141, 166, 167, 175, 175, 175, 175, 176, 178, 180, 181, 184, 192, 198, 202, 206]}, "(0, 0, ζ)": {"ζ = 0": [0, 0, 0, 59, 62, 63, 63, 71, 71, 72, 73, 120, 126, 126, 126, 167, 170, 170, 171, 176, 176, 176, 177, 181, 181, 182, 191, 197, 197, 210], "ζ = 1/2*": [47, 47, 48, 49, 51, 51, 61, 63, 64, 64, 89, 121, 123, 123, 125, 172, 173, 173, 174, 176, 176, 176, 179, 179, 180, 183, 186, 198, 198, 204], "ζ = 1": [47, 51, 51, 54, 54, 54, 57, 57, 57, 60, 104, 105, 108, 108, 141, 174, 174, 174, 174, 175, 176, 176, 178, 182, 182, 188, 189, 201, 202, 202]}}, "density_of_states": {"bin_width_cm-1": 20, "percent_of_modes": [0, 3, 20, 11, 2, 5, 9, 0, 28, 18, 5]}, "mean_frequency_cm-1": 128, "mean_frequency_by_element_cm-1": {"Zn": 138, "Mn": 161, "Te": 114}, "debye_temperature_of_the_mean_frequency_K": 246, "widest_gap_cm-1": 25, "branch_groups": [{"branches": 15, "range_cm-1": [0, 141], "kinetic_energy_percent": {"Te": 66, "Zn": 28}}, {"branches": 15, "range_cm-1": [166, 210], "kinetic_energy_percent": {"Zn": 52, "Te": 34, "Mn": 14}}], "zero_point_energy_meV_per_atom": 23.8, "vibrational_free_energy_meV_per_atom": {"50 K": 23, "100 K": 16, "200 K": -9, "298 K": -47, "600 K": -205, "1000 K": -474}, "vibrational_entropy_J_per_K_mol_atoms": {"50 K": 6.9, "100 K": 17.0, "200 K": 31.6, "298 K": 41.0, "600 K": 58.1, "1000 K": 70.7}, "isochoric_heat_capacity_J_per_K_mol_atoms": {"50 K": 10.5, "100 K": 18.5, "200 K": 23.0, "298 K": 24.0, "600 K": 24.7, "1000 K": 24.9}, "isochoric_specific_heat_at_298_K_J_per_g_K": 0.252, "mean_on_site_force_constant_N_per_m": {"Zn": 86, "Mn": 96, "Te": 121}, "rms_displacement_along_one_axis_at_298_K_Å": {"Zn": 0.126, "Mn": 0.125, "Te": 0.109}, "rms_displacement_along_one_axis_at_0_K_Å": {"Zn": 0.05, "Mn": 0.051, "Te": 0.04}, "rms_displacement_by_axis_at_298_K_Å": {"Zn": {"c": 0.126, "perpendicular to c": 0.126}, "Mn": {"c": 0.125, "perpendicular to c": 0.126}, "Te": {"c": 0.109, "perpendicular to c": 0.109}}}, "structure": {"cell": {"a": 9.679, "c": 6.128}, "sites": [["Zn", "8g", 0.0999, 0.3022, 0.5005], ["Mn", "2a", 0, 0, 0], ["Te", "2c", 0, 0.5, 0.25], ["Te", "8g", 0.1025, 0.7964, 0.7428]], "relaxed_in": "r²SCAN+rVV10", "starting_structure": "a calculated one, made by putting other elements into a structure from the Materials Project or the Crystallography Open Database and relaxing it with the learned potential PET-OMat"}, "ground_state": {"method": "r²SCAN+rVV10", "program": "dft", "energy_above_hull_meV_per_atom": 13, "magnetic_order": "antiferromagnetic"}, "notes_on_the_results": {"notes": ["For the interpolation, each force constant, apart from the dipoles' part, which is summed by Ewald's method, is shared among its pair's periodic images, with weights that fall as the seventh power of their distance, and the shares are then adjusted to meet Born and Huang's conditions of rotational invariance and zero stress. That leaves the modes at the superlattice's own wavevectors as they were calculated.", "The zone's boundary is listed only where a wave doubles the cell. The softest mode there has 63% of its kinetic energy on Te and 36% on Zn, and moves the atoms mostly perpendicular to c.", "The forces are those of its calculated antiferromagnetic order at 0 K.", "The dispersion's lines are in the reciprocal axes of the conventional cell, and run from Γ up to the wave that doubles the primitive cell. A point with * is interpolated, which is least sure for the lowest branches, and can make a real mode imaginary, or an imaginary one real. At ζ = 0 the longitudinal modes have their shift for that direction.", "The remaining notes are on the crystal's structure and ground state.", "The ground state's band edges weren't searched for again with spin–orbit coupling, so its gap with that may be too wide."]}, "run_times": {"this_property": ["r²SCAN+rVV10 single point, 71 runs (spin-polarised): from 25 s (20 atoms, 64 k-points) to 1.9 min (40 atoms, 32 k-points) on 16 vCPUs, summing to 75 min.", "PBEsol+U single point (20 atoms, 16 k-points, spin-polarised): 15 s on 4 vCPUs (Intel Xeon 6975P-C).", "PBEsol+U single point (20 atoms, 72 k-points, spin-polarised): 11 s on 16 vCPUs (AMD EPYC).", "PBEsol+U relaxation (20 atoms, 16 k-points, spin-polarised, 4 steps): 24 s on 4 vCPUs (AMD EPYC).", "PBEsol+U single point with band energies (20 atoms, 72 k-points, bands at 38 k-points, spin-polarised): 29 s on 16 vCPUs (AMD EPYC).", "PBEsol+U single point with band energies (20 atoms, 72 k-points, bands at 3 k-points, spin-polarised): 39 s on 4 vCPUs (AMD EPYC).", "PBEsol+U DFPT permittivity and Born charges with their ground state (20 atoms, 54 k-points, 128-point k-mesh for the density and further k-points of its own for the field's response, spin-polarised): 2.0 min on 32 vCPUs (AMD EPYC).", "phonopy, phonon spectrum and thermal properties from given force constants (10 atoms): 3 s on 4 vCPUs (AMD EPYC).", "phonopy, phonon spectrum and thermal properties from given force constants (10 atoms): 18 s on 1 vCPU (Intel Xeon).", "phonopy, phonon density of states from given force constants (10 atoms): 7 s on 1 vCPU (Intel Xeon).", "phonopy, phonon dispersion from given force constants (10 atoms): 1 s on 1 vCPU (Intel Xeon).", "Together these used 21 vCPU-hours."]}}